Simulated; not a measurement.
{"step": "CH3CH2NHCH3* → CH3CHNHCH3* + H*", "face": "Ru(10-15)", "about": "Part of a network of reactions for the thermal atomic layer deposition of Ru on itself. The slab was cut from the crystal at rev-vdW-DF2's lattice (a = 2.711, c = 4.276 Å), and is 7.2 Å thick, with its lowest 50% of atoms held. It has narrow (0001) terraces, between steps of both close-packed sorts. In rev-vdW-DF2's tests of this slab with Cl, CO and an adatom, a finer k-mesh than the energies' moved an energy of adsorption by up to 0.01 eV (0.6%), a wider cell (where the site was the same) by 0.01 eV (0.6%), and more held layers by 0.13 eV (7.0%), where the percentages are of those energies' mean size.", "method": "Plane-wave PAW DFT in our DFT code. rev-vdW-DF2 made the structures and vibrations, from starts that learned potentials proposed, and r²SCAN+rVV10, optB88-vdW and RPBE are single points on those structures. optB88-vdW is close kin to rev-vdW-DF2, so their agreement shows little, and RPBE has no dispersion, so it binds large fragments too weakly. A star marks what is adsorbed. Each fragment is alone in its cell on a clean face, where a film that grows is crowded and rough. Energies are electronic, with no zero-point energy unless they say so. The slab is Ru80, with its lowest 40 atoms held, in a cell of 1.35 nm² by 25 Å, with a dipole correction. Its k-mesh is 2×2 shifted for structures and 3×3 for energies, which are extrapolated from a Gaussian smearing of 0.2 eV. Each energy had a search for lower electronic states. rev-vdW-DF2's also tested for a magnet, and the other methods have spin only where it found one. Wavenumbers are with the slab held still, so by the reduced mass the stretch of a bond to one of its atoms is too low, by up to about half where that atom is much the lighter. Reactants and products are each at their lowest found, and apart, from runs that aren't among those timed here. Free molecules and solids were relaxed in rev-vdW-DF2 too, in cells and meshes of their own, and each method has one cutoff for them and the slab. Atoms count as bonded within 1.22 times the sum of their covalent radii plus 0.1 Å, and hollows of different stacking aren't told apart.", "search": "The learned potential PET-MAD began 18 scans and 40 guesses with the bonds half made, and refined the lowest, which it also tried at 24 other places. Another learned potential climbed from 32 copies of the lowest tops. DFT tried 2 of the lowest paths, and a lower one may exist. Moves between sites and conformers are taken to be faster than the step. One calculator jumped between all these structures, which is the likely cause of any warning on its trajectory's energy.", "known_errors": ["Against 15 barriers of small molecules on Ru, Rh, Ir and NiAl, derived from measurements (three are those of functionals that match molecular beams, one of them RPBE), the mean absolute error was 0.41 eV (46% of the mean size) in rev-vdW-DF2, 0.50 (55%) in r²SCAN+rVV10, 0.35 (39%) in optB88-vdW and 0.16 (18%) in RPBE. On average rev-vdW-DF2 put the 7 from the gas 0.56 eV (77%) too low, the 5 splittings on the surface 0.29 eV (31%) too low and the 3 recombinations 0.28 eV (22%) too high. In rev-vdW-DF2, 29 differences between them of over 0.2 eV (0.87 on average) were 58% off, and 86% had the right sign. So rev-vdW-DF2 missed our pass mark (0.2 eV and 25%, with differences under 50% off and 85% right in sign). RPBE met it. Trends between faces are barely tested. No measured case had a halogen, a precursor or a large ligand, or was on Mo or a silicide.", "A random 162 steps were searched again on PET-MAD alone, about three times as hard and from another seed. In rev-vdW-DF2 its top was over 0.1 eV lower (about 14% of a typical barrier) in 24, and that much higher in 11. Only 10 of the lower ones were converged saddles that lead to the products, and those were at most 0.5 eV lower.", "As a test of the program alone, VASP made r²SCAN+rVV10 single points on the same structures for 1099 steps of smaller fragments without spin. Its barriers differed from our DFT code's by a mean 0.004 eV (0.6% of their mean size), and by at most 0.03."], "outcome": "The top is a saddle that was converged on DFT's forces, with a negative curvature along its mode. DFT relaxations from its two sides gave the structures before and after it. Those could stop at 0.05 eV/Å, so either may be a shelf and no true minimum.", "top_above_the_reactants_eV": {"rev-vdW-DF2": 0.44, "r²SCAN+rVV10": 0.51, "optB88-vdW": 0.52, "RPBE": 0.55, "range": "0.11 eV, 22% of their mean size (0.08 eV without RPBE)"}, "top_above_the_free_molecule_eV": {"rev-vdW-DF2": -1.33, "r²SCAN+rVV10": -1.56, "optB88-vdW": -1.26, "RPBE": -0.1, "range": "1.46 eV, 137% of their mean size (0.30 eV without RPBE)", "signs": "agree"}, "reaction_energy_eV": {"rev-vdW-DF2": -0.42, "r²SCAN+rVV10": -0.41, "optB88-vdW": -0.39, "RPBE": -0.39, "range": "0.03 eV, 7% of their mean size (0.03 eV without RPBE)", "signs": "agree"}, "rates": {"about": "By transition-state theory, at kT/h over the highest in free energy of the top and the two sides, with no tunnelling, diffusion or count of equivalent paths. Where two fragments meet, a constant is per site, and is to be multiplied by both coverages. The adsorbate's atoms vibrate harmonically on a rigid slab, with imaginary modes and those under 50 cm⁻¹ raised to that, which understates the entropy of what is loosely bound.", "°C": [200, 300, 400], "forward": {"rev-vdW-DF2_zero_point_change_to_the_top_eV": -0.17, "rev-vdW-DF2_prefactor_over_the_top_at_300_°C_per_s": "2.7e+12", "log10_rate_constant_per_s": {"rev-vdW-DF2": [9.4, 10.0, 10.4], "r²SCAN+rVV10": [8.7, 9.4, 9.9], "optB88-vdW": [8.6, 9.3, 9.9], "RPBE": [8.3, 9.1, 9.6], "range": [1.1, 0.9, 0.8], "range_without_RPBE": [0.8, 0.7, 0.5]}}, "backward": {"rev-vdW-DF2_zero_point_change_to_the_top_eV": -0.02, "rev-vdW-DF2_prefactor_over_the_top_at_300_°C_per_s": "4.6e+12", "log10_rate_constant_per_s": {"rev-vdW-DF2": [3.7, 5.3, 6.4], "r²SCAN+rVV10": [3.0, 4.7, 5.9], "optB88-vdW": [3.1, 4.8, 6.0], "RPBE": [2.9, 4.6, 5.8], "range": [0.8, 0.7, 0.6], "range_without_RPBE": [0.7, 0.6, 0.5]}}, "from_the_gas": {"about": "Of an ideal gas that is trapped at every collision, and then either leaves or takes this step, on 15 sites a nm².", "collisions_per_site_and_s_at_10_Pa": [11000.0, 9500.0, 8800.0], "log10_chance_per_collision": {"rev-vdW-DF2": [0.0, 0.0, 0.0], "r²SCAN+rVV10": [0.0, 0.0, 0.0], "optB88-vdW": [0.0, 0.0, 0.0], "RPBE": [-2.8, -3.1, -3.2], "range": [2.8, 3.1, 3.2], "range_without_RPBE": [0.0, 0.0, 0.0]}}}, "in_rev-vdW-DF2": {"apart": {"CH3CH2NHCH3*": "N to 1 Ru", "CH3CHNHCH3*": "C to 1 Ru; N to 1 Ru", "H*": "H to 2 Ru"}, "along_the_path": {"before": {"eV_against_the_top_on_the_structures_mesh": -0.37, "parting_C5–H6_Å": 1.12, "bonded": "N to 1 Ru"}, "top": {"eV_against_the_top_on_the_structures_mesh": 0.0, "parting_C5–H6_Å": 1.48, "bonded": "C to 1 Ru; H to 1 Ru; N to 1 Ru"}, "after": {"eV_against_the_top_on_the_structures_mesh": -0.54, "parting_C5–H6_Å": 2.54, "bonded": "C to 1 Ru; H to 2 Ru; N to 1 Ru"}}, "at_the_top": {"bonds_to_the_slab_Å": {"C5–Ru(s)": [2.25], "H6–Ru(s)": [1.76], "N8–Ru(s)": [2.18]}, "own_bonds_Å": {"C1–C5": 1.52, "C5–N8": 1.47, "N8–C10": 1.48}, "bader_charge_e": -0.01, "bader_charges_e": {"C1": 0.02, "C5": 0.15, "N8": -0.98, "C10": 0.3}, "work_function_eV": {"clean": 4.87, "with_it": 4.1}, "d_band_centre_of_the_bonded_atoms_when_clean_eV": -1.32, "largest_move_of_a_slab_atom_Å": 0.08, "wavenumbers_cm-1": "860i 62 95 99 179 213 218 231 278 331 477 529 725 818 901 941 989 1038 1045 1078 1135 1181 1260 1353 1386 1401 1424 1426 1436 1446 1546 2854 2912 2930 2978 3007 3011 3032 3179", "structure_Å": "C1 0.00 0.00 2.50; H2 -0.94 -0.33 2.03; H3 0.01 -0.33 3.55; H4 0.01 1.10 2.47; C5 1.20 -0.53 1.73; H6 0.65 -0.16 0.42; H7 2.15 -0.17 2.20; N8 1.28 -2.00 1.62; H9 0.36 -2.34 1.28; C10 1.67 -2.70 2.86; H11 1.63 -3.79 2.67; H12 0.99 -2.46 3.69; H13 2.69 -2.42 3.12; Ru(s) 2.29 0.23 -0.09; Ru(s) 2.54 -2.43 -0.11"}}, "notes": ["No barrier was sought between the gas and its adsorbed state."], "run_times": ["a search for a fragment's poses with the learned potential PET-MAD (93 atoms): 608 s on 16 vCPUs (AMD EPYC).", "a search for a step's saddles with the learned potential PET-MAD (93 atoms): 1,216 s on 16 vCPUs (AMD EPYC).", "rev-vdW-DF2 search for a saddle and its ends in our DFT code, with the learned potential PET-MAD choosing the steps (93 atoms): 1,764 s on 16 vCPUs (Intel Xeon).", "rev-vdW-DF2 relaxation of a slab in our DFT code (80 atoms): 45 s on 16 vCPUs (AMD EPYC).", "rev-vdW-DF2 single point on a slab in our DFT code, with a search for lower electronic states, 3 runs (80 to 93 atoms): 31 to 508 s each on 16 vCPUs (AMD EPYC).", "r²SCAN+rVV10 single point on a slab in our DFT code, with a search for lower electronic states, 2 runs (80 to 93 atoms): 170 to 234 s each on 16 vCPUs (AMD EPYC).", "optB88-vdW single point on a slab in our DFT code, with a search for lower electronic states, 2 runs (80 to 93 atoms): 45 to 77 s each on 16 vCPUs (AMD EPYC).", "RPBE single point on a slab in our DFT code, with a search for lower electronic states, 2 runs (80 to 93 atoms): 39 to 74 s each on 16 vCPUs (AMD EPYC, Intel Xeon).", "searches for saddles and their ends with a learned potential, and not DFT (93 atoms): 29 s on one shared H100.", "rev-vdW-DF2 force constants of an adsorbate by finite differences in our DFT code, 3 runs (93 atoms): 555 to 1,152 s each on 16 vCPUs (AMD EPYC, Intel Xeon)."]}